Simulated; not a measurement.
{"formula": "BaSrPtAl", "space_group": "R3m", "property": "plasma frequency and Fermi velocity", "method": {"name": "r²SCAN+rVV10", "program": "The DFT code and BoltzTraP2 26.3.1", "known_error": "In our tests on 28 metals, its plasma frequencies missed the measured ones by 13% in the median and were mostly too high, most of all in the magnets Fe and FeSn, at 1.7 and 2.6 times the measured."}, "notes": ["BoltzTraP2 interpolated the bands from 438 irreducible k-points. The sums over the Fermi surface are at 300 K, without spin–orbit coupling. The plasma frequency is Drude's, unscreened. All electrons are taken to have one mean free path λ, which isn't calculated. Correlations that make electrons heavier are left out.", "These are the figures of the magnetic order that is given, and can change much with that order."], "caution": "The crystal's structure or ground state is in some doubt; see the notes after the results.", "values": {"plasma_frequency_eV": 2.84, "rms_fermi_velocity_1e5_m_per_s": 4.05, "resistivity_times_mean_free_path_1e-16_ohm_m2": 28.8, "lowest_plasma_frequency_eV": 1.82, "highest_plasma_frequency_eV": 3.23, "resistivity_times_mean_free_path_along_best_axis_1e-16_ohm_m2": 22.9, "resistivity_times_mean_free_path_along_worst_axis_1e-16_ohm_m2": 58.9, "spin_polarisation_of_current_percent": -34}, "structure": {"cell": {"a": 4.364, "c": 25.437}, "sites": [["Ba", "3a", 0, 0, 0], ["Sr", "3a", 0, 0, 0.1752], ["Pt", "3a", 0, 0, 0.7582], ["Al", "3a", 0, 0, 0.425]], "relaxed_in": "r²SCAN+rVV10", "starting_structure": "a calculated one from the Alexandria database"}, "ground_state": {"method": "r²SCAN+rVV10", "program": "dft", "energy_above_hull_meV_per_atom": 56, "magnetic_order": "ferromagnetic", "kind_of_order_is_decided_in_this_method": false}, "notes_on_the_results": {"notes": ["The plasma frequency is 3.23 eV in the ab plane and 1.82 along c, with a root mean square of 2.84.", "The resistivity times λ is 22.9 × 10⁻¹⁶ Ω m² in the ab plane and 58.9 along c, with a harmonic mean of 28.8.", "The mean plasma frequency is 1.63 eV for the majority spin and 2.33 eV for the minority spin, which add in squares. In these sums the two spins have 0.23 and 0.43 states per eV and atom, with root-mean-square velocities of 3.91 and 4.13 × 10⁵ m/s. With one relaxation time, the current's spin polarisation is 34%, in favour of the minority spin.", "The remaining notes are on the crystal's structure and ground state.", "The magnetic order is undecided, since no order with opposed spins was tried. DFT often gives a metal weak moments that the real one lacks, so this one's may not be real."]}, "run_times": {"this_property": ["r²SCAN+rVV10 single point with band energies, 5 runs (4 atoms, 1,728 k-points, spin-polarised): from 29 s (bands at 66 k-points) to 44 s (bands at 438 k-points) on 16 vCPUs (AMD EPYC), summing to 2.9 min.", "BoltzTraP2, band interpolation and Boltzmann transport, 3 runs (4 atoms, 7 bands): from 5 s (66 irreducible k-points) to 6 s (438 irreducible k-points) on 4 vCPUs (AMD EPYC), summing to 16 s.", "Together these used 47 vCPU-minutes."]}}